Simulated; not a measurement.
{"formula": "Sc3FeCo8", "space_group": "R3m", "property": "plasma frequency and Fermi velocity", "method": {"name": "r²SCAN", "program": "The DFT code and BoltzTraP2 26.3.1", "known_error": "In our tests on 28 metals, its plasma frequencies missed the measured ones by 13% in the median and were mostly too high, most of all in the magnets Fe and FeSn, at 1.7 and 2.6 times the measured."}, "notes": ["BoltzTraP2 interpolated the bands from 396 irreducible k-points. The sums over the Fermi surface are at 300 K, without spin–orbit coupling. The plasma frequency is Drude's, unscreened. All electrons are taken to have one mean free path λ, which isn't calculated. Correlations that make electrons heavier are left out.", "These are the figures of the magnetic order that is given, and can change much with that order.", "The remaining notes are on the crystal's structure and ground state.", "r²SCAN puts the magnetic metals Cr, Fe and Co too low in energy beside many of their compounds, so one that has been made can seem unstable, most of all where that element is among its competing phases.", "r²SCAN can give a metal moments that are too large, or that the real one lacks, and can choose the wrong order."], "values": {"plasma_frequency_eV": 3.31, "rms_fermi_velocity_1e5_m_per_s": 2.36, "resistivity_times_mean_free_path_1e-16_ohm_m2": 13.5, "lowest_plasma_frequency_eV": 3.0, "highest_plasma_frequency_eV": 3.46, "resistivity_times_mean_free_path_along_best_axis_1e-16_ohm_m2": 12.6, "resistivity_times_mean_free_path_along_worst_axis_1e-16_ohm_m2": 15.8, "spin_polarisation_of_current_percent": 39}, "structure": {"cell": {"a": 4.81, "c": 23.617}, "sites": [["Sc", "3a", 0, 0, 0], ["Sc", "3a", 0, 0, 0.1279], ["Sc", "3a", 0, 0, 0.5077], ["Fe", "3a", 0, 0, 0.6291], ["Co", "3a", 0, 0, 0.3152], ["Co", "3a", 0, 0, 0.8154], ["Co", "9b", 0.1657, 0.8343, 0.9005], ["Co", "9b", 0.1681, 0.8319, 0.3973]], "relaxed_in": "r²SCAN", "starting_structure": "a calculated one from the Alexandria database"}, "ground_state": {"method": "r²SCAN", "program": "dft", "energy_above_hull_meV_per_atom": 40, "magnetic_order": "ferromagnetic"}, "notes_on_the_results": {"notes": ["The plasma frequency is 3.46 eV in the ab plane and 3.00 along c, with a root mean square of 3.31.", "The resistivity times λ is 12.6 × 10⁻¹⁶ Ω m² in the ab plane and 15.8 along c, with a harmonic mean of 13.5.", "The mean plasma frequency is 2.76 eV for the majority spin and 1.82 eV for the minority spin, which add in squares. In these sums the two spins have 0.17 and 0.82 states per eV and atom, with root-mean-square velocities of 4.76 and 1.42 × 10⁵ m/s. With one relaxation time, the current's spin polarisation is 39%, in favour of the majority spin."]}, "run_times": {"this_property": ["r²SCAN single point with band energies, 6 runs (12 atoms, 500 k-points, spin-polarised): from 34 s (bands at 58 k-points) to 64 s (bands at 320 k-points) on 16 vCPUs (AMD EPYC), summing to 4.7 min.", "BoltzTraP2, band interpolation and Boltzmann transport, 3 runs (12 atoms, 18 bands): from 7 s (58 irreducible k-points) to 9 s (396 irreducible k-points) on 4 vCPUs, summing to 24 s.", "Together these used 77 vCPU-minutes."]}}